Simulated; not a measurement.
{"series": "recombinative desorption, as the site's atoms change (reaction: Br* + H* → HBr(g); crystal: Si; face: (110); cover of the other sites: H; site: two top atoms that face each other across a trough)", "what_changes": "the site's atoms", "about": "These values are gathered from the members' own records, and the series may have further members that aren't given here. A pair of members is compared in the methods that have both. The methods disagree on it if two put it in opposite orders, each by more than any stated margin, and it's otherwise too close to tell if one is within that margin. Signs are counted likewise. A percentage is null where the mean size is within the margin. Agreement between methods doesn't show that they're right.", "quantities": [{"quantity": "the reaction energy, in eV", "methods_and_checks": ["Plane-wave PAW DFT on slabs in the DFT code, with no zero-point terms. A learned potential proposed the structures, r²SCAN+rVV10 converged them, and any other method is a single point on those. This sort of step missed our check against measurements. Against 6 measured barriers to the desorption of H₂ from Si, Ge and diamond, and of HCl and HBr from Ge, with zero-point terms added and the lowest of our mechanisms for each, r²SCAN+rVV10 was off by 0.33 eV on average (15% of their mean size), and too high in 4. On the same structures the error was 0.34 eV (15%) in HSE06-D3(BJ), 0.43 eV (19%) in rev-vdW-DF2, 0.49 eV (21%) in RPBE. Of 8 differences over 0.3 eV between those cases, r²SCAN+rVV10 had the right sign in 8, and was off by 0.63 eV (39%) on average. Most of the references rest on desorption peaks with an assumed prefactor, and are uncertain by about 15%. The largest misses, on diamond, are each for one mechanism. RPBE has no dispersion term, so can put a state that dispersion binds, as it does a large adsorbed molecule, far too high. The methods' agreement is therefore also counted without it."], "members": [{"member": "at two top atoms that face each other across a trough (Ge–Br and Ge–H)", "r²SCAN+rVV10": 2.57, "HSE06-D3(BJ)": 2.67, "rev-vdW-DF2": 2.45, "RPBE": 1.96}, {"member": "at two top atoms that face each other across a trough (Si–Br and Si–H)", "r²SCAN+rVV10": 3.17, "HSE06-D3(BJ)": 3.24, "rev-vdW-DF2": 3.11, "RPBE": 2.62}], "agreement": {"margin": 0.03, "all methods but RPBE": {"on_each_member's_sign": {"agree": 2, "disagree": 0}, "on_each_pair's_order": {"agree": 1, "disagree": 0}}, "all methods": {"on_each_member's_sign": {"agree": 2, "disagree": 0}, "on_each_pair's_order": {"agree": 1, "disagree": 0}}, "HSE06-D3(BJ) against r²SCAN+rVV10": {"on_each_member's_sign": {"agree": 2, "disagree": 0}, "on_each_pair's_order": {"agree": 1, "disagree": 0}, "mean_difference": 0.085, "mean_absolute_difference_as_percent_of_the_mean_size": 3.0, "mean_absolute_difference_in_changes_between_members_as_percent_of_their_mean_size": 5.0}, "rev-vdW-DF2 against r²SCAN+rVV10": {"on_each_member's_sign": {"agree": 2, "disagree": 0}, "on_each_pair's_order": {"agree": 1, "disagree": 0}, "mean_difference": -0.09, "mean_absolute_difference_as_percent_of_the_mean_size": 3.1, "mean_absolute_difference_in_changes_between_members_as_percent_of_their_mean_size": 10.0}, "RPBE against r²SCAN+rVV10": {"on_each_member's_sign": {"agree": 2, "disagree": 0}, "on_each_pair's_order": {"agree": 1, "disagree": 0}, "mean_difference": -0.58, "mean_absolute_difference_as_percent_of_the_mean_size": 20.2, "mean_absolute_difference_in_changes_between_members_as_percent_of_their_mean_size": 10.0}}}]}